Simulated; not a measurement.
{"molecule": "W(CO)4(PMe3)", "what": "How tetracarbonyl(trimethylphosphine)tungsten ionises, takes up an electron and breaks into ions, in the gas", "formula": "C7H9O4PW", "ligands": {"CO": "carbonyl", "PMe3": "trimethylphosphine"}, "about": "Each species is calculated as one molecule in vacuum, in its lowest form found. Molecules are chosen to fill series, and some have never been made.", "series": ["The ions of M(CO)4(PMe3), in the gas", "The ions of W(CO)4L (L neutral), in the gas", "Ions by the loss of CO from M(CO)4(PMe3), in the gas", "Ions by the loss of CO from W(CO)4L (L neutral), in the gas", "Ions by the loss of PMe3 from M(CO)4(PMe3), in the gas", "Ions by the loss of L from W(CO)4L (L neutral), in the gas"], "method": {"program": "PySCF 2.15.1, with density fitting. Our own code converges most of its orbitals, by direct minimisation, moves the atoms, and does some of its sums in a faster order.", "structures": "Relaxed in ωB97X-D3(BJ) and def2-TZVP (def2-SVP on C and H past 12 atoms), with core potentials beyond Kr, and with diffuse s and p functions for an anion. Differences of its forces gave the harmonic vibrations. Hirshfeld's charges and spins rest on spherical, spin-restricted Hartree–Fock atoms in their ground configurations, with fractional fillings.", "search": "A neutral's shapes, conformers and spins were searched with the learned potential OrbMol-v2, and then with DFT. Each ion was relaxed in its likely spins, first in def2-SVP, from the neutral's structure, from forms that the potential proposed and, with up to 8 atoms, from stretched and bent ones. It's the lowest form that any start reached, even if its bonds changed. Other isomers weren't searched for, and may lie lower.", "energies": "Differences of single points on those structures, with all electrons and scalar relativity (X2C), in x2c-TZVPPall with diffuse s, p and d functions (on H, x2c-TZVPall with a diffuse s). Each electronic state is the lowest found in ωB97X-D3(BJ), and the other methods start from it. Open shells are unrestricted, and so is a singlet where that was found to lower it. The main method is ωB97M-V, whose VV10 term is added after convergence, and B2GP-PLYP is a double hybrid. Each species has the spin that is lowest in ωB97M-V, unless all three other functionals put another lower. PBE0, and r²SCAN more so, tend to spread a hole or an extra electron too widely, which makes such ions too stable. An anion counts only if it holds its electron, in ωB97M-V and at its own structure, since the energy of one that doesn't depends on the basis.", "shared_terms": "Every method's value includes the same spin–orbit shift, from two-component X2C with Boettger's screening, in a split-valence basis, with 30% exact and 70% non-collinear Slater exchange, whose spin part is scaled where a transition metal's spin would otherwise change. In tests that scaling itself lowered a state by up to 0.14 eV (2% of an ionisation energy), and which states had it isn't recorded. The shift can also miss much of a degenerate level's lowering, which matters most in small radicals of heavy metals. Adiabatic values and thresholds are for 0 K, with the same unscaled zero-point energies. Vertical ones have none. An affinity is positive where the anion lies below the neutral.", "neutrals_whose_search_was_refined_in_PBE0-D3(BJ)_in_dft": ["W(CO)4(PMe3)", "CO", "W(CO)4", "PMe3"]}, "checks_against_measurements": ["On 24 measured vertical ionisation energies of transition metals' compounds (d⁰ and d¹⁰ halides and oxides, metallocenes and two carbonyls), ωB97M-V is off by a mean of 0.22 eV (2.3%), which passes the limit of 5% that was set beforehand, as do its trends. It had no case like this one, so this counts as unchecked.", "On 23 measured adiabatic ionisation energies of transition metals' compounds (small oxides, carbonyls, Cp compounds and three monofluorides), ωB97M-V is off by a mean of 0.22 eV (2.9%), which passes the limit of 5% that was set beforehand, as do its trends. It had no case like this one, so this counts as unchecked.", "On 36 measured adiabatic electron affinities of transition metals' compounds (mostly oxides and carbonyls, with only two halides), ωB97M-V is off by a mean of 0.20 eV (9.8%), which passes the limit of 12% that was set beforehand, as do its trends. It had no case like this one, so this counts as unchecked.", "On 14 measured vertical detachment energies (two thirds of them of metal halides' closed-shell anions), ωB97M-V is off by a mean of 0.13 eV (2.7%), but that is too few to judge. It gave no value for 1 more. Its mean signed error is -2.0%, and its largest is 0.22 eV. Its differences between related molecules are 17% off, and 5 of the 5 that are clearly not zero have the right sign. The other methods' mean errors are PBE0-D3(BJ) 11.1% on 14, r²SCAN-D4 15.0% on 14, B2GP-PLYP-D3(BJ) 5.4% on 14, CCSD(T) 1.2% on 14.", "On 16 measured thresholds of dissociative ionisation (of halomethanes, three hydrides and three carbonyls), ωB97M-V is off by a mean of 0.25 eV (2.1%), which passes the limit of 3% that was set beforehand, as do its trends. It had no case like this one, so this counts as unchecked.", "Vertical affinities and the other thresholds have no check of their own."], "check_of_the_search": "120 of these molecules, of up to 25 atoms, were drawn at random and calculated again from other starts, with twice the search. Of 63 main-group ones, 59 kept their ionisation energies and adiabatic affinity within 0.05 eV (about 0.5% of an ionisation energy), and in 1 a value changed by over 0.2 eV or only one search found the ion. Of 57 with a transition metal, 54 kept their ionisation energies and adiabatic affinity within 0.05 eV (about 0.5% of an ionisation energy), and in none a value changed by over 0.2 eV or only one search found the ion.", "check_in_a_second_code": "Psi4 1.11 repeated ωB97M-V's single points for 56 small molecules drawn at random, from its own first guess and with no search for the electronic state. Of 99 adiabatic ionisation energies and affinities, 88 agree within 0.02 eV (about 0.2% of an ionisation energy, or 1% of an affinity), and 9 differ by over 0.1 eV. In 8 of those Psi4's total energies are the higher, as they would be if it stopped in a higher state. The median difference is 0.3 meV. ", "doubts": ["Some of these results are doubtful; see the notes after them."], "ionisation": {"vertical_ionisation_energy": {"eV": {"ωB97M-V": 7.2, "PBE0-D3(BJ)": 7.45, "r²SCAN-D4": 7.54, "B2GP-PLYP-D3(BJ)": 7.57}, "agreement": "They agree on its sign, and span 0.37 eV (5% of ωB97M-V's).", "of_which_eV": {"spin–orbit": -0.05}}, "adiabatic_ionisation_energy": {"eV": {"ωB97M-V": 6.97, "PBE0-D3(BJ)": 7.28, "r²SCAN-D4": 7.42, "B2GP-PLYP-D3(BJ)": 7.41}, "agreement": "They agree on its sign, and span 0.45 eV (6% of ωB97M-V's).", "of_which_eV": {"zero-point": -0.03, "spin–orbit": -0.02}}, "the_ion's_relaxation_from_the_neutral's_structure_in_ωB97M-V_eV": -0.24, "the_orbital_that_is_emptied_in_ωB97M-V": {"percent_on": {"W 5d": 66, "O 2p": 18, "C 2p": 13}, "rms_radius_Å": 1.9, "without_that_electron_it_is_a": "doublet"}}, "attachment": {"vertical_electron_affinity": {"eV": {"ωB97M-V": 1.32, "PBE0-D3(BJ)": 1.41, "r²SCAN-D4": 1.47, "B2GP-PLYP-D3(BJ)": 1.36}, "agreement": "They agree on its sign, and span 0.15 eV (11% of ωB97M-V's).", "of_which_eV": {"spin–orbit": -0.01}}, "adiabatic_electron_affinity": {"eV": {"ωB97M-V": 1.52, "PBE0-D3(BJ)": 1.64, "r²SCAN-D4": 1.76, "B2GP-PLYP-D3(BJ)": 1.56}, "agreement": "They agree on its sign, and span 0.24 eV (16% of ωB97M-V's).", "of_which_eV": {"zero-point": 0.04, "spin–orbit": -0.01}}, "anion's_vertical_detachment_energy": {"eV": {"ωB97M-V": 1.83, "PBE0-D3(BJ)": 1.91, "r²SCAN-D4": 1.94, "B2GP-PLYP-D3(BJ)": 1.81}, "agreement": "They agree on its sign, and span 0.13 eV (7% of ωB97M-V's).", "of_which_eV": {"spin–orbit": -0.01}}, "the_ion's_relaxation_from_the_neutral's_structure_in_ωB97M-V_eV": -0.16, "the_extra_electron's_orbital_in_the_relaxed_anion_in_ωB97M-V": {"percent_on": {"C 2p": 41, "W 5d": 22, "O 2p": 17, "W 6s": 4, "C 2s": 4, "beyond the free atoms' filled and partly filled shells": 9}, "rms_radius_Å": 2.2, "without_that_electron_it_is_a": "singlet"}}, "breaking": {"a_threshold_is": "The least energy that an electron has to bring, for two parts at rest in their lowest forms. An ion can appear later than that, since no barrier or rate of breaking is calculated, and attachment happens only at the molecule's resonances, which aren't calculated either. A negative threshold means that the step gives out energy. To break a bond into neutrals or an ion pair, an electron usually has to excite the molecule first, which can take several eV more than the energy given. Only the breaks that are listed were calculated, and another, such as one within a ligand or the loss of H2 or HX, may need less.", "breaks": [{"parts": [{"species": "W(CO)3(PMe3)", "name": "tricarbonyl(trimethylphosphine)tungsten", "spins": {"W(CO)3(PMe3)": "singlet", "W(CO)3(PMe3)⁺": "doublet", "W(CO)3(PMe3)⁻": "doublet"}, "in_ωB97M-V_eV": {"adiabatic ionisation energy": 6.81, "adiabatic electron affinity": 1.22}}, {"species": "CO", "name": "carbon monoxide", "spins": {"CO": "singlet", "CO⁺": "doublet"}, "in_ωB97M-V_eV": {"adiabatic ionisation energy": 14.21}, "notes": ["No form of CO⁻ was found that holds its electron and lies less than 1 eV above CO, in ωB97X-D3(BJ) and without zero-point energy."]}], "thresholds": [{"bond dissociation energy at 0 K": "W(CO)4(PMe3) → W(CO)3(PMe3) + CO", "eV": {"ωB97M-V": 1.89, "PBE0-D3(BJ)": 2.11, "r²SCAN-D4": 2.17, "B2GP-PLYP-D3(BJ)": 2.07}, "agreement": "They agree on its sign, and span 0.28 eV (15% of ωB97M-V's).", "of_which_eV": {"zero-point": -0.08, "spin–orbit": -0.01}}, {"dissociative ionisation": "e⁻ + W(CO)4(PMe3) → W(CO)3(PMe3)⁺ + CO + 2 e⁻", "eV": {"ωB97M-V": 8.7, "PBE0-D3(BJ)": 9.21, "r²SCAN-D4": 9.38, "B2GP-PLYP-D3(BJ)": 9.31}, "agreement": "They agree on its sign, and span 0.68 eV (8% of ωB97M-V's).", "of_which_eV": {"zero-point": -0.1, "spin–orbit": -0.04}, "dissociation_energy_of_W(CO)4(PMe3)⁺_into_these_in_ωB97M-V_eV": 1.73}, {"dissociative ionisation": "e⁻ + W(CO)4(PMe3) → W(CO)3(PMe3) + CO⁺ + 2 e⁻", "eV": {"ωB97M-V": 16.1, "PBE0-D3(BJ)": 16.09, "r²SCAN-D4": 16.01, "B2GP-PLYP-D3(BJ)": 16.1}, "agreement": "They agree on its sign, and span 0.09 eV (1% of ωB97M-V's).", "of_which_eV": {"zero-point": -0.08, "spin–orbit": -0.01}, "dissociation_energy_of_W(CO)4(PMe3)⁺_into_these_in_ωB97M-V_eV": 9.13}, {"dissociative attachment": "e⁻ + W(CO)4(PMe3) → W(CO)3(PMe3)⁻ + CO", "eV": {"ωB97M-V": 0.66, "PBE0-D3(BJ)": 0.77, "r²SCAN-D4": 0.73, "B2GP-PLYP-D3(BJ)": 0.71}, "agreement": "They agree on its sign, and span 0.11 eV (17% of ωB97M-V's).", "of_which_eV": {"zero-point": -0.12, "spin–orbit": -0.03}, "dissociation_energy_of_W(CO)4(PMe3)⁻_into_these_in_ωB97M-V_eV": 2.18}, {"ion pair": "e⁻ + W(CO)4(PMe3) → W(CO)3(PMe3)⁻ + CO⁺ + e⁻", "eV": {"ωB97M-V": 14.88, "PBE0-D3(BJ)": 14.75, "r²SCAN-D4": 14.56, "B2GP-PLYP-D3(BJ)": 14.74}, "agreement": "They agree on its sign, and span 0.32 eV (2% of ωB97M-V's).", "of_which_eV": {"zero-point": -0.12, "spin–orbit": -0.03}}]}, {"parts": [{"species": "W(CO)4", "name": "tetracarbonyltungsten", "spins": {"W(CO)4": "singlet", "W(CO)4⁺": "doublet", "W(CO)4⁻": "doublet"}, "in_ωB97M-V_eV": {"adiabatic ionisation energy": 7.83, "adiabatic electron affinity": 1.85}}, {"species": "PMe3", "name": "trimethylphosphine", "spins": {"PMe3": "singlet", "PMe3⁺": "doublet"}, "in_ωB97M-V_eV": {"adiabatic ionisation energy": 7.79}, "notes": ["No form of PMe3⁻ was found that holds its electron and lies less than 1 eV above PMe3, in ωB97X-D3(BJ) and without zero-point energy."]}], "thresholds": [{"bond dissociation energy at 0 K": "W(CO)4(PMe3) → W(CO)4 + PMe3", "eV": {"ωB97M-V": 2.16, "PBE0-D3(BJ)": 2.29, "r²SCAN-D4": 2.23, "B2GP-PLYP-D3(BJ)": 2.45}, "agreement": "They agree on its sign, and span 0.29 eV (13% of ωB97M-V's).", "of_which_eV": {"zero-point": -0.05, "spin–orbit": -0.01}}, {"dissociative ionisation": "e⁻ + W(CO)4(PMe3) → W(CO)4⁺ + PMe3 + 2 e⁻", "eV": {"ωB97M-V": 9.99, "PBE0-D3(BJ)": 10.52, "r²SCAN-D4": 10.6, "B2GP-PLYP-D3(BJ)": 10.76}, "agreement": "They agree on its sign, and span 0.77 eV (8% of ωB97M-V's).", "of_which_eV": {"zero-point": -0.07, "spin–orbit": -0.03}, "dissociation_energy_of_W(CO)4(PMe3)⁺_into_these_in_ωB97M-V_eV": 3.02}, {"dissociative ionisation": "e⁻ + W(CO)4(PMe3) → W(CO)4 + PMe3⁺ + 2 e⁻", "eV": {"ωB97M-V": 9.95, "PBE0-D3(BJ)": 9.87, "r²SCAN-D4": 9.75, "B2GP-PLYP-D3(BJ)": 10.13}, "agreement": "They agree on its sign, and span 0.38 eV (4% of ωB97M-V's).", "of_which_eV": {"zero-point": -0.07, "spin–orbit": -0.01}, "dissociation_energy_of_W(CO)4(PMe3)⁺_into_these_in_ωB97M-V_eV": 2.98}, {"dissociative attachment": "e⁻ + W(CO)4(PMe3) → W(CO)4⁻ + PMe3", "eV": {"ωB97M-V": 0.3, "PBE0-D3(BJ)": 0.26, "r²SCAN-D4": 0.08, "B2GP-PLYP-D3(BJ)": 0.47}, "agreement": "They agree on its sign, and span 0.39 eV (130% of ωB97M-V's).", "of_which_eV": {"zero-point": -0.09, "spin–orbit": -0.03}, "dissociation_energy_of_W(CO)4(PMe3)⁻_into_these_in_ωB97M-V_eV": 1.82}, {"ion pair": "e⁻ + W(CO)4(PMe3) → W(CO)4⁻ + PMe3⁺ + e⁻", "eV": {"ωB97M-V": 8.1, "PBE0-D3(BJ)": 7.84, "r²SCAN-D4": 7.59, "B2GP-PLYP-D3(BJ)": 8.15}, "agreement": "They agree on its sign, and span 0.56 eV (7% of ωB97M-V's).", "of_which_eV": {"zero-point": -0.1, "spin–orbit": -0.03}}]}], "notes": ["In ωB97M-V the lowest dissociative ionisation here is e⁻ + W(CO)4(PMe3) → W(CO)3(PMe3)⁺ + CO + 2 e⁻, at 8.70 eV. It's the lowest in the other methods too.", "In ωB97M-V the lowest dissociative attachment here is e⁻ + W(CO)4(PMe3) → W(CO)4⁻ + PMe3, at 0.30 eV. It's the lowest in the other methods too."]}, "structures": [{"species": "W(CO)4(PMe3)", "spin": "singlet", "in_ωB97X-D3(BJ)": {"parts": [{"part": "W", "count": 1, "Hirshfeld_charge_e": 0.07}, {"part": "CO", "count": 2, "distances_Å": {"W–C": 2.047}, "Hirshfeld_charge_e": -0.05}, {"part": "CO", "count": 1, "distances_Å": {"W–C": 1.929}, "Hirshfeld_charge_e": -0.16}, {"part": "CO", "count": 1, "distances_Å": {"W–C": 2.021}, "Hirshfeld_charge_e": -0.09}, {"part": "PMe3", "count": 1, "distances_Å": {"W–P": 2.471}, "Hirshfeld_charge_e": 0.28}], "angles_degrees": {"C–W–C": [89, 90, 91, 177], "C–W–P": [89, 90, 180]}, "zero_point_energy_eV": 4.055, "atoms_Å": "W 0.000 0.000 0.000; C 1.042 -1.215 1.275; O 1.569 -1.909 2.023; C -1.639 -0.693 0.743; O -2.627 -1.075 1.222; C -0.014 -1.454 -1.404; O -0.064 -2.296 -2.185; C -1.113 1.209 -1.218; O -1.790 1.874 -1.864; C 0.110 1.183 3.430; P 0.000 1.779 1.714; C 1.307 3.052 1.648; C -1.524 2.774 1.746; H 0.031 2.011 4.151; H 1.067 0.661 3.577; H -0.702 0.464 3.607; H 2.293 2.573 1.737; H 1.261 3.575 0.681; H 1.192 3.788 2.459; H -1.508 3.510 2.565; H -1.641 3.298 0.787; H -2.383 2.101 1.875"}}, {"species": "W(CO)4(PMe3)⁺", "spin": "doublet", "⟨S²⟩_in_ωB97M-V": 0.76, "spins_relaxed": ["doublet", "quartet"], "starts_relaxed": {"by the learned potential": 48, "by DFT": 6}, "in_ωB97X-D3(BJ)": {"parts": [{"part": "W", "count": 1, "Hirshfeld_charge_e": 0.24, "Hirshfeld_spin": 0.66}, {"part": "CO", "count": 2, "distances_Å": {"W–C": 2.063}, "Hirshfeld_charge_e": 0.05, "Hirshfeld_spin": 0.0}, {"part": "CO", "count": 1, "distances_Å": {"W–C": 1.99}, "Hirshfeld_charge_e": 0.06, "Hirshfeld_spin": 0.18}, {"part": "CO", "count": 1, "distances_Å": {"W–C": 2.107}, "Hirshfeld_charge_e": 0.12, "Hirshfeld_spin": 0.11}, {"part": "PMe3", "count": 1, "distances_Å": {"W–P": 2.509}, "Hirshfeld_charge_e": 0.48, "Hirshfeld_spin": 0.04}], "angles_degrees": {"C–W–C": [90, 91, 92, 93, 177], "C–W–P": [89, 95, 171]}, "zero_point_energy_eV": 4.029, "atoms_Å": "W 0.000 0.000 0.000; C 1.195 -1.130 1.245; O 1.832 -1.746 1.957; C -1.631 -0.905 0.694; O -2.569 -1.396 1.119; C 0.254 -1.387 -1.566; O 0.378 -2.142 -2.400; C -1.168 1.213 -1.190; O -1.836 1.886 -1.816; C 0.138 1.238 3.446; P 0.006 1.813 1.735; C 1.437 2.903 1.485; C -1.434 2.909 1.727; H 0.140 2.093 4.139; H 1.066 0.663 3.581; H -0.715 0.586 3.685; H 2.371 2.329 1.569; H 1.389 3.371 0.491; H 1.442 3.697 2.247; H -1.341 3.670 2.517; H -1.520 3.411 0.753; H -2.347 2.323 1.902"}}, {"species": "W(CO)4(PMe3)⁻", "spin": "doublet", "⟨S²⟩_in_ωB97M-V": 0.77, "spins_relaxed": ["doublet", "quartet"], "starts_relaxed": {"by the learned potential": 25, "by DFT": 4}, "in_ωB97X-D3(BJ)": {"parts": [{"part": "W", "count": 1, "Hirshfeld_charge_e": -0.1, "Hirshfeld_spin": 0.38}, {"part": "CO", "count": 2, "distances_Å": {"W–C": 2.023}, "Hirshfeld_charge_e": -0.26, "Hirshfeld_spin": 0.27}, {"part": "CO", "count": 1, "distances_Å": {"W–C": 2.011}, "Hirshfeld_charge_e": -0.21, "Hirshfeld_spin": 0.1}, {"part": "CO", "count": 1, "distances_Å": {"W–C": 1.936}, "Hirshfeld_charge_e": -0.28, "Hirshfeld_spin": -0.08}, {"part": "PMe3", "count": 1, "distances_Å": {"W–P": 2.426}, "Hirshfeld_charge_e": 0.1, "Hirshfeld_spin": 0.08}], "angles_degrees": {"C–W–C": [91, 93, 100, 159], "C–W–P": [86, 87, 88, 177]}, "zero_point_energy_eV": 4.011, "atoms_Å": "W 0.000 0.000 0.000; C -0.589 -1.290 1.443; O -0.952 -1.987 2.310; C -0.101 1.503 -1.350; O -0.180 2.408 -2.088; C -0.013 -1.420 -1.424; O 0.034 -2.245 -2.243; C 1.921 -0.153 0.181; O 3.087 -0.220 0.318; C 0.860 1.155 3.313; P 0.131 1.700 1.725; C 1.188 3.142 1.336; C -1.386 2.545 2.322; H 0.933 1.976 4.045; H 1.861 0.748 3.108; H 0.244 0.343 3.726; H 2.196 2.773 1.094; H 0.790 3.644 0.442; H 1.244 3.860 2.171; H -1.175 3.291 3.107; H -1.873 3.037 1.467; H -2.079 1.784 2.713"}}], "notes_on_the_results": {"doubts": ["ωB97M-V lies 0.53 eV outside the other functionals' range for e⁻ + W(CO)4(PMe3) → W(CO)4⁺ + PMe3 + 2 e⁻ (and over 0.3 eV for the adiabatic ionisation energy and 1 more threshold), so the main value is unsure. In smaller compounds of transition metals where it did so, CCSD(T) usually lay towards the others."]}, "run_times": ["ωB97X-D3(BJ) relaxations of a neutral species, with its vibrations, and its single points in four functionals and with spin–orbit coupling, and its ions at that structure, its Hartree–Fock orbitals and its dipole in small fields, in PySCF, 2 runs (20 to 22 atoms): 2,307 to 2,986 s each on 16 vCPUs (AMD EPYC).", "search over the ions' shapes, conformers and spins, with the learned potential OrbMol-v2, 4 runs (9 to 22 atoms): 29 to 233 s each on 4 vCPUs (AMD EPYC).", "ωB97X-D3(BJ) relaxations of a cation, with its vibrations, and its single points in four functionals and with spin–orbit coupling, in PySCF, 2 runs (20 to 22 atoms): 2,140 to 4,503 s each on 16 vCPUs (AMD EPYC, Intel Xeon).", "ωB97X-D3(BJ) relaxations of an anion, with its vibrations, and its single points in four functionals and with spin–orbit coupling, in PySCF, 2 runs (20 to 22 atoms): 3,072 to 4,574 s each on 16 vCPUs (AMD EPYC).", "search over shapes, conformers and spins, with the learned potential OrbMol-v2 (20 atoms): 107 s on 4 vCPUs (AMD EPYC).", "ωB97X-D3(BJ) relaxations of a neutral species, with its vibrations, and its single points in four functionals and with spin–orbit coupling, and its ions at that structure, its Hartree–Fock orbitals and its dipole in small fields, in PySCF, 2 runs (2 to 13 atoms): 21 to 248 s each on 4 vCPUs (AMD EPYC).", "ωB97X-D3(BJ) relaxations of a cation, with its vibrations, and its single points in four functionals and with spin–orbit coupling, in PySCF, 2 runs (2 to 13 atoms): 26 to 298 s each on 4 vCPUs (AMD EPYC).", "ωB97X-D3(BJ) relaxations of an anion, in PySCF, 2 runs (2 to 13 atoms): 14 to 48 s each on 4 vCPUs (AMD EPYC).", "ωB97X-D3(BJ) relaxations of a neutral species, with its vibrations, and its single points in four functionals and with spin–orbit coupling, and its ions at that structure, its Hartree–Fock orbitals and its dipole in small fields, in PySCF (9 atoms): 1,508 s on 8 vCPUs (AMD EPYC).", "ωB97X-D3(BJ) relaxations of a cation, with its vibrations, and its single points in four functionals and with spin–orbit coupling, in PySCF (9 atoms): 2,378 s on 8 vCPUs (AMD EPYC).", "ωB97X-D3(BJ) relaxations of an anion, with its vibrations, and its single points in four functionals and with spin–orbit coupling, in PySCF (9 atoms): 2,426 s on 8 vCPUs (AMD EPYC)."]}